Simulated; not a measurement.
{"formula": "Lu2CdSe4", "space_group": "Fd-3m", "property": "lattice thermal conductivity", "of": {"temperature_K": 300}, "method": {"name": "the phonons' Boltzmann equation with three-phonon, four-phonon and isotope scattering, and wave-like tunnelling between branches, on forces from r²SCAN+rVV10", "program": "The DFT code, phono3py 4.13 and FourPhonon 1.3, with our own scripts for the force constants", "known_error": "In our test of r²SCAN near 300 K on 44 crystals that are bonded in three dimensions, it lay typically 13% above single crystals' measured values and 50% above polycrystals', and one in ten was off by a factor of 2."}, "notes": ["The crystal is taken as perfectly ordered, and any mixing of its elements on one kind of site, as in a solid solution, would usually lower the conductivity, and greatly if their masses differ widely.", "The conductivity is a mean over directions, for the perfect lattice as it is at 0 K, whether or not that survives to this temperature.", "The force constants were fitted to the forces in 44 randomly displaced supercells, with Born charges found by perturbation theory with r²SCAN.", "The strongest bonds set the cubic forces' share, which says little of a loosely held atom.", "The carriers' medians are weighted by the heat that each mode carries, and that of the free path needn't be the product of the other two. These medians follow whichever modes still carry the heat, so more scattering can raise them.", "Branches are counted from the lowest at each wavevector.", "The phonons' mesh has 729 wavevectors, and a listed mode's share of the heat is that of all its equivalent wavevectors together. The modes nearest Γ also stand for the longer waves that the mesh misses, so their shares, and those of the lowest frequencies, depend on the mesh.", "Tunnelling between branches is in the conductivity, and is left out of the shares of the heat and of the medians.", "Wavevectors q are in the reciprocal axes of the conventional cell."], "caution": "The crystal's structure or ground state is in some doubt; see the notes after the results.", "structure": {"origin_choice": 2, "cell": {"a": 11.498}, "sites": [["Lu", "16c", 0, 0, 0], ["Cd", "8b", 0.375, 0.375, 0.375], ["Se", "32e", 0.2426, 0.2426, 0.2426]], "relaxed_in": "r²SCAN+rVV10", "starting_structure": "a calculated one from the Materials Project"}, "values": {"conductivity_W_per_m_K": 3.8, "isotopically_pure_conductivity_W_per_m_K": 3.9, "conductivity_in_100_nm_grains_W_per_m_K": 1.8, "frequency_below_which_heat_is_carried_in_100_nm_grains_cm-1": {"50%": 35, "90%": 105}, "percent_of_heat_by_the_lowest_three_branches_in_100_nm_grains": 61, "lattice_thermal_diffusivity_mm2_per_s": 2.6, "isochoric_heat_capacity_MJ_per_m3_K": 1.47, "heat_carriers": {"median_free_path_nm": 120, "median_speed_km_per_s": 1.8, "median_lifetime_ps": 59, "percent_of_heat_capacity_that_carries_half_the_heat": 0.55}, "frequency_below_which_heat_is_carried_cm-1": {"50%": 24, "90%": 67}, "percent_of_heat_by_frequency_cm-1": {"0 to 20": 31, "20 to 40": 47, "40 to 60": 10, "60 to 80": 6, "80 to 100": 1, "100 to 120": 3, "over 120": 2}, "percent_of_heat_by_branch": {"1": 24, "2": 32, "3": 23, "4": 2, "5": 2, "6": 5, "7 to 42": 12}, "modes_that_carry_the_most_heat": [{"branch": 3, "at": "q = (1/9, 1/9, 1/9)", "equivalent_wavevectors": 8, "frequency_cm-1": 21, "speed_km_per_s": 3.8, "lifetime_ps": 140, "percent_of_heat": 11.8}, {"branch": 1, "at": "q = (1/9, 1/9, 1/9)", "equivalent_wavevectors": 8, "frequency_cm-1": 9, "speed_km_per_s": 1.5, "lifetime_ps": 370, "percent_of_heat": 5.1}, {"branch": 2, "at": "q = (1/9, 1/9, 1/9)", "equivalent_wavevectors": 8, "frequency_cm-1": 9, "speed_km_per_s": 1.5, "lifetime_ps": 370, "percent_of_heat": 5.1}, {"branch": 1, "at": "q = (2/9, 0, 0)", "equivalent_wavevectors": 6, "frequency_cm-1": 13, "speed_km_per_s": 1.9, "lifetime_ps": 300, "percent_of_heat": 4.6}, {"branch": 2, "at": "q = (2/9, 0, 0)", "equivalent_wavevectors": 6, "frequency_cm-1": 13, "speed_km_per_s": 1.9, "lifetime_ps": 300, "percent_of_heat": 4.6}, {"branch": 3, "at": "q = (1/3, 1/9, 1/9)", "equivalent_wavevectors": 24, "frequency_cm-1": 38, "speed_km_per_s": 3.1, "lifetime_ps": 33, "percent_of_heat": 3.9}, {"branch": 3, "at": "q = (2/9, 0, 0)", "equivalent_wavevectors": 6, "frequency_cm-1": 22, "speed_km_per_s": 3.4, "lifetime_ps": 79, "percent_of_heat": 3.7}, {"branch": 3, "at": "q = (2/9, 2/9, 0)", "equivalent_wavevectors": 12, "frequency_cm-1": 33, "speed_km_per_s": 3.3, "lifetime_ps": 44, "percent_of_heat": 3.3}], "heat_capacity_weighted_anharmonic_linewidth_percent_of_frequency": 1.7, "cubic_forces_at_classical_thermal_displacements_percent_of_harmonic": 20, "four_phonon_percent_of_heat_carrying_phonons_scattering": 13, "tunnelling_percent_of_conductivity": 5}, "ground_state": {"method": "r²SCAN+rVV10", "program": "dft", "energy_above_hull_meV_per_atom": 0, "magnetic_order": "none"}, "notes_on_the_results": {"notes": ["The conductivity would be 15% higher without four-phonon scattering, and unchanged in the relaxation-time approximation.", "Our own correction for the longest sound waves, which phono3py's mesh samples poorly, gives 16% of the conductivity.", "The grains' walls are taken to scatter every phonon. The conductivity in grains includes 0.14 W/(m K) of tunnelling, which was calculated again with the walls' scattering added to the modes' widths.", "Tunnelling isn't calculated again for the mean values without four-phonon scattering and with one isotope of each element, but is held at 0.18 W/(m K).", "By the fitted force constants, the lowest optical mode at Γ is 42 cm⁻¹, with 69% of its kinetic energy on Lu and 31% on Se; and the lowest mode of the waves that double the cell, at L, is 29 cm⁻¹, moving the atoms mostly across the wavevector, with 52% of its kinetic energy on Lu and 39% on Se. Under 40 cm⁻¹ the fit can be off by tens of cm⁻¹, and can hide a weak instability. A mode can be low because its atoms are heavy, so these shares needn't show which atom is held most loosely.", "A separate calculation of its harmonic spectrum, by frozen waves, found no imaginary mode at its own wavevectors.", "The remaining notes are on the crystal's structure and ground state.", "At its size, the gap in r²SCAN+rVV10 is typically 20 to 40% too narrow, by our tests, and can be under half the real one."]}, "run_times": {"this_property": ["Drawing of randomly displaced supercells: 1 s on 4 vCPUs (AMD EPYC).", "r²SCAN+rVV10 single point, 48 runs: from 7 s (42 atoms, 4 k-points) to 72 s (70 atoms, 12 k-points) on 16 vCPUs (AMD EPYC), summing to 23 min.", "r²SCAN DFPT permittivity and Born charges with their ground state (14 atoms, 4×4×4 k-mesh, 6×6×6 k-mesh for the density and further k-points of its own for the field's response): 53 s on 16 vCPUs (AMD EPYC).", "phono3py and FourPhonon, phonon Boltzmann transport with three-phonon scattering and randomly sampled four-phonon processes, after a fit of force constants to given forces (14 atoms, 729 three-phonon q-points): 2.0 min on 16 vCPUs (AMD EPYC).", "Together these used 6.9 vCPU-hours."]}}